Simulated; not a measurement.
{"formula": "Ti11Co4Ga9", "space_group": "Cmmm", "property": "magnetic ground state among collinear orders", "method": {"name": "r²SCAN", "program": "dft", "known_error": "On metals of V to Ni other than oxides and halides in our tests, it told rightly whether a magnet has a net moment or is an antiferromagnet in 82 of 96, made strong magnets' net moments 14% too large on average, and gave moments to 13 of 22 that have no magnetic order. Its competing phases and elements may have used any of our builds. Put on one zero, their energies agreed within 0.13 meV per atom in nine of ten, but about one magnetic run in fifty ended in another state."}, "notes": ["The moments are spins alone, and a site's is that within a sphere whose radius is about 0.4 of its atom's shortest bond.", "A label such as Ti1 counts that element's sites, in the structure's order.", "The polarisation is averaged over about 0.1 eV.", "Moments that are too large can reverse the polarisation's sign, as they do in iron.", "r²SCAN puts the magnetic metals Cr, Fe and Co too low in energy beside many of their compounds, so one that has been made can seem unstable, most of all where that element is among its competing phases.", "In our tests r²SCAN made most magnetic metals' net moments too large, a few by over half. A weak moment can be several times too large, and even a large one may not be real."], "caution": "Some of these results are doubtful; see the notes after them.", "structure": {"cell": {"a": 12.598, "b": 18.876, "c": 2.969}, "sites": [["Ti", "2a", 0, 0, 0], ["Ti", "4g", 0.3134, 0, 0], ["Ti", "4i", 0, 0.1552, 0], ["Ti", "4i", 0, 0.3759, 0], ["Ti", "8p", 0.2361, 0.1758, 0], ["Co", "8q", 0.1543, 0.3975, 0.5], ["Ga", "2c", 0.5, 0, 0.5], ["Ga", "8q", 0.1036, 0.264, 0.5], ["Ga", "8q", 0.147, 0.0715, 0.5]], "relaxed_in": "r²SCAN", "starting_structure": "a calculated one from the Alexandria database"}, "values": {"magnetic_order": "ferrimagnetic", "kind_of_order_is_decided_in_this_method": false, "net_moment_μB_per_formula_unit": 1.45, "magnetisation_T": 0.048, "site_moments_μB": {"Ti1": -0.11, "Ti3": 0.15, "Ti4": -0.03, "Ti5": [0.26, 0.22], "Co": [0.88, -0.84]}, "spin_polarisation_at_fermi_level_percent": 20, "list_of_orders": [{"order": "spins opposed in all of the Co–Ti5 pairs at 2.44 Å, none of the Ti3–Ti5 pairs at 3.00 Å, all of the Co–Co pairs at 3.89 Å and none at 3.90 Å", "energy_meV_per_magnetic_atom": -17.3}, {"order": "the ground state's order (spins opposed in half of the Co–Ti5 pairs at 2.44 Å, none of the Ti3–Ti5 pairs at 3.00 Å, all of the Co–Co pairs at 3.89 Å and all at 3.90 Å)", "energy_meV_per_magnetic_atom": -17.1}, {"order": "spins opposed in all of the Co–Co pairs at 3.89 Å and all at 3.90 Å (0.1 μB on Ti)", "energy_meV_per_magnetic_atom": -16.8}, {"order": "parallel spins (0.1 μB on Ti and 0.7 μB on Co)", "energy_meV_per_magnetic_atom": 0}]}, "ground_state": {"method": "r²SCAN", "program": "dft", "energy_above_hull_meV_per_atom": 14}, "notes_on_the_results": {"notes": ["By their coarse meshes of k-points, the list's energies can be several meV off.", "The magnetic order is undecided, since the lowest states are too close to rank with confidence. One of them has opposed spins and no net moment, and the values are for another. Spins are parallel out to 2.97 Å, and opposed in all of the Co–Co pairs at 3.87 Å and in all at 3.89 Å.", "This is the lowest state found from 18 collinear starts. The list's distances and energies, per Co, are from rougher runs with fewer k-points, on the structure relaxed from parallel spins. With the two compared states relaxed and with the full k-points, this state lies 20 meV per Co below parallel spins. The order that is lowest in the list has no final run to set against this one, so the pattern of the opposed spins is in doubt. The list leaves out further states, from −13.4 up.", "In its magnetic order, a distortion shifts atoms by up to 0.02 Å, which is averaged out in the structure that is given."]}}